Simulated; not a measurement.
{"formula": "Ga2TeSe2", "space_group": "I4_1md", "property": "point defect", "of": {"defect": "interstitial Se"}, "method": {"name": "HSE06 supercell at one k-point, with the atoms held where r²SCAN+rVV10 left them after a search in PBEsol, and corrected for its size", "program": "VASP 6.6.1, with our DFT code for the band gap and the permittivities, and pydefect 0.10.1 for the correction", "known_error": "This sort of defect wasn't checked systematically, but donors' levels deeper than 0.1 eV were 0.3 eV from measured ones on average, and anion vacancies' 0.5 eV."}, "notes": ["Charges from +2 to −2 were calculated, in a supercell of 50 atoms whose images lie 10.7 Å apart. There, at one mean-value k-point, away from Γ, VASP relaxed 18 defect structures with PBEsol, and then, with r²SCAN+rVV10, the best at each charge that the defect held. A relaxation stops, often at its first step in the second functional, once it is predicted to gain under 4 meV more in the first or 8 meV in the second, and that gain is counted. One that runs out of steps may have up to 50 meV left. The size correction (after Kumagai and Oba) uses a static permittivity of 7.8 to 9.5 by axis.", "Each charge's spin was chosen at a k-point that splits degenerate levels, and in PBEsol unless another came close there, so a higher one may be the true one. Only its likeliest places were calculated, so a lower one may have been missed. Only the nearest neighbours are listed, so longer bonds may be left out.", "The remaining notes are on the crystal's structure and ground state.", "The gap in r²SCAN+rVV10 is typically 20 to 30% too narrow, by our tests.", "With spin–orbit coupling a gap in r²SCAN+rVV10 is usually too narrow, so it needn't be nearer the real one than the gap without."], "caution": "Some of these results are doubtful; see the notes after them.", "values": {"host_band_gap_eV": 2.52, "stable_charges": [1, 0, -2], "transition_levels": [{"charges": "+1/0", "above_valence_band_eV": 0.21, "below_conduction_band_eV": 2.31}, {"charges": "0/-2", "above_valence_band_eV": 2.24, "below_conduction_band_eV": 0.29}]}, "structure": {"cell": {"a": 7.279, "c": 10.672}, "sites": [["Ga", "8b", 0, 0.2252, 0], ["Te", "4a", 0, 0, 0.5994], ["Se", "8b", 0, 0.2497, 0.2256]], "relaxed_in": "r²SCAN+rVV10", "starting_structure": "a calculated one from the Materials Project"}, "ground_state": {"method": "r²SCAN+rVV10", "program": "our DFT code", "energy_above_hull_meV_per_atom": 0, "magnetic_order": "none"}, "notes_on_the_results": {"notes": ["VASP then ran HSE06 on five of the defect's structures and on the perfect cell, with the atoms held. Those are the states that were stable in r²SCAN or might become so, and the hybrid hasn't tested any other charge. The valence-band top is the perfect cell's highest level, moved by r²SCAN's step from its k-point to the true top, and the gap of 2.5 eV is HSE06's by our DFT code. These values leave out spin–orbit coupling, which narrows the ground state's gap by 0.17 eV.", "As the Fermi level rises through the gap, the defect's charge goes from +1 to 0, then −2. (+1/0) lies 0.21 eV above the valence-band top and 2.31 eV below the conduction-band bottom. (0/−2) lies 2.24 eV above the valence-band top and 0.29 eV below the conduction-band bottom. It takes more than one electron at once (negative U), and there the charge −1 lies 0.14 eV higher.", "Counting from the valence-band top, the study from r²SCAN+rVV10's energies, in the same gap, has (+1/0) at 0.23 eV; (0/−2) at 2.11 eV.", "At a charge of −2, it has 2 Ga at 2.45 to 2.49 Å and 1 Te at 2.93 Å, and one Te atom has moved 1.6 Å away from it. At a charge of 0, it has 1 Ga at 2.35 Å and 1 Te at 2.54 Å, and one Te atom has moved 1.1 Å away from it. At a charge of +1, with one unpaired electron and 79% of the atoms' spin on two Te, it has 1 Ga at 2.38 Å and 1 Te at 2.52 Å, and one Te atom has moved 1.1 Å away from it.", "That near the conduction-band bottom, and at so high a charge, (0/−2) may not lie in the gap at all, given the error of the correction for the cell's size.", "HSE06 often makes so wide a gap too narrow, by a few tenths of an eV or, in the widest, by over 2 eV, so levels may lie further from one edge or both than is given, and one just inside the true gap may be missed."]}, "run_times": {"this_property": ["Our DFT code, r²SCAN single point, 2 runs (10 atoms): 11 s (75 k-points) and 16 s (5×5×5 k-mesh) on 4 vCPUs (Intel Xeon 6975P-C).", "Our DFT code, r²SCAN single point with band energies, 3 runs (10 atoms, 75 k-points): from 13 s (bands at 4 k-points) to 23 s (bands at 43 k-points) on 4 vCPUs, summing to 56 s.", "Our DFT code, HSE06 single point with band energies (10 atoms, 75 k-points, bands at 1 k-point): 83 s on 16 vCPUs (AMD EPYC).", "Our DFT code, r²SCAN DFPT Γ-point phonons, permittivity and Born charges with their ground state (10 atoms, 75 k-points, further k-points of its own for the field's response): 49 s on 16 vCPUs (AMD EPYC).", "pydefect, finite-size charge corrections, 21 runs: 2 to 3 s each on 4 vCPUs, summing to 51 s.", "Its runs, timed or not, include those on the perfect crystal, and the semilocal search for the defect's structures."]}}